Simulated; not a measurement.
{"formula": "ZnNiPtO4", "space_group": "Imma", "property": "electric field gradients and quadrupole couplings", "method": {"name": "r²SCAN+U (U = 2.4 eV on Ni)", "program": "our DFT code", "known_error": "In our tests on 74 crystals, none a known magnet or with a U, 83 quadrupole couplings lay typically 10% from the measured ones, but small ones can be far off, and in four salts with nearly degenerate d orbitals Fe's Mössbauer splittings were mostly 1.6 to 3 times too large."}, "notes": ["The gradients are for atoms at rest. Vzz is the tensor's principal value of largest size. A coupling is the size of eQVzz/h, for the isotope's tabulated quadrupole moment Q (Stone, IAEA, INDC(NDS)-0833, 2021). A site's number counts its element's sites in the structure's order.", "Spin–orbit coupling is left out, which can move the gradients at and beside Pt. In our tests it moved some heavy elements' by next to nothing, and Bi's in Bi₂Se₃ by over half.", "The gradient at Ni is less sure than the known error says. In our repeats of gradients over 0.3 × 10²¹ V/m² that passed our other checks, our DFT code's and VASP's sizes differed by over a quarter at 17 of 48 sites of Ni and 12 of 44 of Ir, against 4% of all others.", "The gradients are those of the magnetic state, whose order, uneven filling of the orbitals or slight distortion can give a site a gradient or an asymmetry that the structure's symmetry forbids. Where it makes a site's atoms differ, the largest is given. An NQR line leaves out the hyperfine field of that order, which would split it.", "The remaining notes are on the crystal's structure and ground state.", "In our tests on oxides of divalent Mn or Ni, the gap in r²SCAN with a U was mostly too narrow, by up to 1.8 eV.", "r²SCAN+U can choose the wrong magnetic order, or give one to a crystal that really has none."], "values": {"sites": {"Zn": {"Vzz_1e21_V_per_m2": -4.22, "asymmetry": 0.56, "Vzz_axis": "along b", "isotope": "67Zn", "quadrupole_coupling_size_MHz": 12.4, "highest_NQR_line_MHz": 3.54}, "Ni": {"Vzz_1e21_V_per_m2": 5.56, "asymmetry": 0.12, "isotope": "61Ni", "quadrupole_coupling_size_MHz": 21.8, "highest_NQR_line_MHz": 10.9}, "Pt": {"Vzz_1e21_V_per_m2": null}, "O1": {"Vzz_1e21_V_per_m2": 9.33, "asymmetry": 0.63, "isotope": "17O", "quadrupole_coupling_size_MHz": 5.78, "highest_NQR_line_MHz": 1.62}, "O2": {"Vzz_1e21_V_per_m2": -9.97, "asymmetry": 0.32, "isotope": "17O", "quadrupole_coupling_size_MHz": 6.17, "highest_NQR_line_MHz": 1.82}}}, "structure": {"cell": {"a": 5.863, "b": 6.121, "c": 8.557}, "sites": [["Zn", "4e", 0, 0.25, 0.6457], ["Ni", "4c", 0.25, 0.25, 0.25], ["Pt", "4a", 0, 0, 0], ["O", "8h", 0, 0.0196, 0.2359], ["O", "8i", 0.2276, 0.25, 0.0036]], "relaxed_in": "r²SCAN+U (U = 2.4 eV on Ni)", "starting_structure": "a calculated one from the Alexandria database"}, "ground_state": {"method": "r²SCAN+U", "program": "our DFT code", "energy_above_hull_meV_per_atom": 0, "magnetic_order": "antiferromagnetic"}, "notes_on_the_results": {"notes": ["In 10²¹ V/m², Vzz comes out as −17.5 (asymmetry 0.24) at Pt. That isn't given as a value, since it's what is left of large parts that cancel, on which our codes have disagreed."]}, "run_times": {"this_property": ["Our DFT code, r²SCAN+U single point with electric field gradients (28 atoms, 144 k-points, spin-polarised): 45 s on 16 vCPUs (AMD EPYC)."]}}